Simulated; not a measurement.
{"formula": "ZrO2", "space_group": "P2_1/c", "property": "point defect", "of": {"defect": "interstitial Ni"}, "method": {"name": "HSE06 supercell at one k-point, with the atoms relaxed from where r²SCAN left them after a search in PBEsol, and corrected for its size, with r²SCAN's changes of energy in a larger supercell of 144 atoms", "program": "VASP 6.6.1, with our DFT code for the band gap and the permittivities, and pydefect 0.10.1 for the correction", "known_error": "Twelve levels of V to Ni in five semiconductors, none an oxide or halide, lay 0.2 eV too near the valence band on average and up to 0.75; those tests had no larger supercell and no relaxation in the hybrid. This method failed a later check on impurities of many sorts, though it would have passed without the cases in Ge. It missed 11 of 52 measured levels, and we allowed at most a fifth. With each missed one put at a band edge, it was off by 17% of the gap on average, and a guess of mid-gap by 24%. That leaves out 54 more, which it hadn't settled or hadn't been run for. Of the 33 in hosts other than Ge it missed 2, and was off by 9%, against that guess's 24%."}, "notes": ["Charges from +4 to 0 were calculated, in a supercell of 72 atoms whose images lie 9.6 Å apart. There, at one mean-value k-point, away from Γ, VASP relaxed 33 defect structures with PBEsol, and then, with r²SCAN, the best at each charge that the defect held. A relaxation stops, often at its first step in the second functional, once it is predicted to gain under 4 meV more in the first or 8 meV in the second, and that gain is counted. One that runs out of steps may have up to 50 meV left. The size correction (after Kumagai and Oba) uses a static permittivity of 17 to 23 by axis.", "Only its likeliest places were calculated, so a lower one may have been missed. Only the nearest neighbours are listed, so longer bonds may be left out.", "The remaining notes are on the crystal's structure and ground state.", "The gap in r²SCAN is typically 20 to 30% too narrow, by our tests."], "caution": "Some of these results are doubtful; see the notes after them.", "values": {"host_band_gap_eV": 5.26, "stable_charges": [3, 2, 1, 0], "further_charges_may_be_stable": true, "transition_levels": [{"charges": "+3/+2", "above_valence_band_eV": 0.42, "below_conduction_band_eV": 4.84}, {"charges": "+2/+1", "above_valence_band_eV": 2.77, "below_conduction_band_eV": 2.48}, {"charges": "+1/0", "above_valence_band_eV": 4.41, "below_conduction_band_eV": 0.85}], "capture_of_a_carrier": {"charge_before": 1, "captures": "hole", "zero_phonon_line_eV": 2.77, "relaxation_energy_eV": 1.31, "mean_phonon_energy_meV": 65, "huang_rhys_factor": 20.2, "classical_barrier_to_nonradiative_capture_eV": 0.41, "emission_peak_if_radiative_eV": 1.46, "emission_width_at_300_K_eV": 0.74}}, "structure": {"cell": {"a": 5.154, "b": 5.225, "c": 5.332, "beta": 99.41}, "sites": [["Zr", "4e", 0.2239, 0.0422, 0.2903], ["O", "4e", 0.0503, 0.7427, 0.5222], ["O", "4e", 0.4313, 0.1674, 0.6551]], "relaxed_in": "r²SCAN", "starting_structure": "a measured one from the Crystallography Open Database"}, "ground_state": {"method": "r²SCAN", "program": "our DFT code", "energy_above_hull_meV_per_atom": 0, "magnetic_order": "none"}, "notes_on_the_results": {"notes": ["VASP then relaxed the perfect cell and six of the defect's structures in HSE06, on the same lattice. The perfect cell's atoms moved by up to 0.01 Å, which gained 0.03 eV, and the defect's structures were given the same moves beforehand. The valence-band top is the perfect cell's highest level, moved by r²SCAN's step from its k-point to the true top. The gap of 5.26 eV is HSE06's by our DFT code on r²SCAN's structure, plus the 0.05 eV by which relaxing widened it at the cell's k-point.", "With r²SCAN, VASP also relaxed the states that are stable or nearly so in a larger supercell, of 144 atoms whose images lie 12.5 Å apart, and corrected them likewise. That changed their energies by +0.03 eV at +3, −0.05 eV at +2, −0.02 eV at +1 and 0.00 eV at 0. HSE06 wasn't run in that cell, and its energies at those charges are given the same changes.", "As the Fermi level rises through the gap, the defect's charge goes from +3 to +2, then +1, then 0. (+3/+2) lies 0.42 eV above the valence-band top and 4.84 eV below the conduction-band bottom. (+2/+1) lies 2.77 eV above the valence-band top and 2.48 eV below the conduction-band bottom. (+1/0) lies 4.41 eV above the valence-band top and 0.85 eV below the conduction-band bottom. No negative state was found to be stable in the gap.", "Counting from the valence-band top, the study from r²SCAN's energies, in HSE06's gap of 5.21 eV on r²SCAN's structure, has (+3/+2) at 0.79 eV; (+2/+1) at 2.80 eV; (+1/0) at 3.83 eV.", "At a charge of +2, it has 4 O at 1.85 Å. At a charge of +1, with one unpaired electron and 84% of the atoms' spin on one Ni, it has 4 O at 1.99 Å. At a charge of +3, with one unpaired electron and 78% of the atoms' spin on one Ni, it has 4 O at 1.78 to 1.83 Å. At a charge of 0, it has 3 O at 1.87 to 2.02 Å.", "At a charge of +4 it can rearrange, but the best such structure that was found misses being stable by 0.77 eV where it comes nearest: it has 6 O at 1.81 to 1.97 Å.", "The defect's own relaxation in HSE06 gained 0.05 eV at +4, 0.02 eV at +3, 0.01 eV at +2, 0.01 eV at +1 and 0.02 eV at 0.", "At a charge of +1 the defect can capture a hole from the valence-band top, which frees 2.77 eV. The atoms then move, by 1.7 amu^½ Å in mass-weighted distance, and give 1.31 eV to phonons, so the emission peaks at 1.46 eV. Of that relaxation, 0.37 eV is the correction for the cell's size, mostly for the ions' polarisation beyond it. The motion and its forces are only those within the cell. By the forces that set off that motion, the phonons' mean energy is 65 meV, and so the Huang–Rhys factor is 20. That makes the band 0.69 eV wide at half its height in the cold, and 0.74 eV at 300 K. The two states' parabolas cross 0.41 eV up, which is the classical barrier to capture without light. Any error in HSE06's gap passes into these energies. Stiff modes rule the phonons' mean energy, so the Huang–Rhys factor is a lower bound. This isn't the light of a transition within Ni's own d or f shells, which wasn't calculated. In our one test, HSE06 put the emission of C in GaN 0.6 eV too low.", "Where Ni has a partly filled d or f shell, its levels are less sure, since its starting structures and spins come from semilocal functionals, and a hybrid too can misplace such a shell. No run was made at a negative charge, since the search stops where PBEsol shows no level of the defect's own for more electrons, so such a state isn't ruled out.", "These further numbers aren't settled. Another state at a charge of +4 isn't counted, since some of the charge is in a band. If it is counted, then by HSE06's own states, at +4, +3, +2, +1 and 0, (+4/+3) lies 0.01 eV above the valence-band top. The energy of so spread a hole depends on the cell. At its one k-point, the perfect crystal's highest filled level lies 0.04 eV below the valence-band top, and the hole gains up to 0.15 eV by exchange with itself.", "HSE06 often makes so wide a gap too narrow, by a few tenths of an eV or, in the widest, by over 2 eV, so levels may lie further from one edge or both than is given, and one just inside the true gap may be missed.", "The functionals r²SCAN and HSE06 agree that this defect can turn positive (a donor level), and that it is stable at a charge of +3, +2, +1 and 0. A level counts here however deep it is, and needn't dope the crystal. Further charges may be stable in each. Of the levels that can be compared, (+1/0) differs most: r²SCAN and HSE06 put it 74% and 84% of the way up their gaps, and differ by 10% of the gap. These results aren't independent: the hybrid starts from r²SCAN's structures and spins and tries no other charge, and r²SCAN takes HSE06's band edges. The defect wasn't calculated in DD-RSH-CAM.", "Across a series of dopants between the atoms in this crystal, r²SCAN, HSE06 and DD-RSH-CAM mostly agree on the trend of the levels that all three give as values. Among 5 dopants, 18 pairs of those levels have the same charges and lie at least 5% of the gap apart in some functional, and all three put 17 of these pairs in the same order. That leaves out any level that one of them doesn't settle, on which they may agree less. On whether a dopant can turn positive, negative, both or neither anywhere in the gap, they agree for 6 of the 6 whose stable charges all three give."]}, "run_times": {"this_property": ["Our DFT code, r²SCAN single point (12 atoms, 72 k-points): 8 s on 4 vCPUs (AMD EPYC).", "Our DFT code, HSE06 single point with band energies (12 atoms, 40 k-points, bands at 5 k-points): 29 s on 16 vCPUs (AMD EPYC).", "Our DFT code, r²SCAN single point with band energies (12 atoms, 126 k-points, bands at 4 k-points): 7 s on 4 vCPUs (AMD EPYC).", "Our DFT code, r²SCAN DFPT Γ-point phonons, permittivity and Born charges with their ground state (12 atoms, 72 k-points, further k-points of its own for the field's response): 28 s on 16 vCPUs (Intel Xeon).", "pydefect, finite-size charge corrections, 41 runs: 1 to 4 s each on 4 vCPUs, summing to 87 s.", "Its runs, timed or not, include those on the perfect crystal, and the semilocal search for the defect's structures."]}}